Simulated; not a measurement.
{"formula": "Li4PtHfO6", "space_group": "C2", "property": "spin–orbit splittings at the band edges", "method": {"name": "r²SCAN with spin–orbit coupling", "program": "dft", "known_error": "In our tests on 11 semiconductors with no atom heavier than tellurium, r²SCAN's split-off energies were typically 5% under the measured ones (in Carrier and Wei, arXiv:cond-mat/0403409), while its gaps are usually too narrow, and its spin splittings have had only one test against measurement (Sakano et al., arXiv:1205.3005)."}, "notes": ["The bands, and so the gap, were made self-consistent with spin–orbit coupling, with no atom moved.", "Coordinates of k are in the reciprocal axes of the conventional cell.", "The remaining notes are on the crystal's structure and ground state.", "In our tests on compounds of Rh, Ir, Pd, Pt or Au with oxygen or a halogen, the gap in r²SCAN was typically 30 to 50% narrower than HSE06's, which may itself be too wide."], "structure": {"cell": {"a": 5.175, "b": 9.014, "c": 5.188, "beta": 108.6}, "sites": [["Li", "2a", 0, 0, 0], ["Li", "2a", 0, 0.3141, 0], ["Li", "2a", 0, 0.6883, 0], ["Li", "2b", 0, 0.1642, 0.5], ["Pt", "2b", 0, 0.8313, 0.5], ["Hf", "2b", 0, 0.4989, 0.5], ["O", "4c", 0.2332, 0.6678, 0.7407], ["O", "4c", 0.2473, 0.8358, 0.2624], ["O", "4c", 0.2414, 0.9902, 0.7367]], "relaxed_in": "r²SCAN", "starting_structure": "a calculated one from the Open Quantum Materials Database"}, "values": {"r²SCAN_gap_without_the_coupling_eV": 2.74, "r²SCAN_gap_with_the_coupling_eV": 2.72, "valence_top_at": "near k = (0.33, 0, 0.33)", "conduction_bottom_at": "near k = (0.15, 1, 0.38)", "valence_spin_splitting_meV": 46, "conduction_spin_splitting_meV": 18}, "ground_state": {"method": "r²SCAN", "program": "dft", "energy_above_hull_meV_per_atom": 21, "magnetic_order": "none"}, "notes_on_the_results": {"notes": ["Without the coupling, the valence edge at the zone-boundary point k = (0, 1, 0) has three levels within 843 meV. With it, the second pair of levels there lies 570 meV lower than the first, and the third 1.04 eV lower. The closest fit to one threefold level has a split-off energy of 496 meV. That doesn't count as a value, since levels so far apart may be unrelated, and fit by chance.", "Without the coupling, the conduction edge isn't a threefold level that lies clear of the other bands, so it gets no split-off energy.", "Spins at the valence edge: the band's two branches lie 46 meV apart, with their spins roughly along [3 0 −1]. The edge is a valley away from the k-points at which time reversal makes them meet, so it has no linear coefficient. Of such points the band comes nearest to the edge at the zone-boundary point k = (0, 1, 0), 8.6 meV lower, near which its branches part by 2αk, with α of 0.14 eV Å roughly along [3 0 −2], 0.12 roughly along [2 0 3], and next to nothing at right angles to both.", "Spins at the conduction edge: the band's two branches lie 18 meV apart, with their spins roughly along [1 0 0]. The edge is a valley away from the k-points at which time reversal makes them meet, so it has no linear coefficient. Of such points the band comes nearest to the edge at the zone-boundary point k = (0, 1, 0.5), 10 meV higher, near which its branches part by 2αk, with α of 0.13 eV Å roughly along [3 0 2] and next to nothing across it."]}, "run_times": {"this_property": ["r²SCAN+SOC single point with band energies (12 atoms, 100 k-points, with a search for the band edges over many further k-points): 33 s on 16 vCPUs (Intel Xeon)."]}}